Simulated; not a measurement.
{"formula": "La2Pt3CuAs4", "space_group": "P-4m2", "property": "relaxed structure and formation energy", "method": {"name": "r²SCAN", "program": "our DFT code", "known_error": "On compounds other than oxides and halides in our tests, it missed measured formation enthalpies by 0.06 eV per atom and volumes by 1.6% on average. Its competing phases and elements may have used any of our builds. Put on one zero, their energies agreed within 0.13 meV per atom in nine of ten, but about one magnetic run in fifty ended in another state."}, "notes": ["A learned potential took the relaxation's first steps, and DFT finished it. No distortion of lower symmetry was looked for, except any that an order of spins or orbitals brings, so the crystal may be unstable against one.", "The values with spin–orbit coupling rest on a further run, with no atom moved. All the others leave it out. In our tests on six compounds, our DFT code and VASP differed by 0.01 eV per atom on average in the coupling's effect on the formation energy.", "The hull is built from a list of measured and predicted phases of these elements, in the same method. Most of those were relaxed by a learned potential and then loosely by DFT, which in a few left the potential's cell as it was.", "In our tests the cohesive energies of 22 transition metals missed by 0.4 eV per atom on average, and a compound carries its elements' errors in proportion.", "The states at the Fermi level are averaged over about 0.1 eV.", "A label such as Pt1 counts that element's sites, in the structure's order.", "The formation energy is relative to double hcp La, fcc Pt, fcc Cu and black As (not its usual form).", "Our list of phases has no other structure of this formula, so none was compared."], "structure": {"cell": {"a": 4.468, "c": 9.794}, "sites": [["La", "2g", 0, 0.5, 0.2483], ["Pt", "1a", 0, 0, 0], ["Pt", "2g", 0, 0.5, 0.6169], ["Cu", "1b", 0.5, 0.5, 0], ["As", "1c", 0.5, 0.5, 0.5], ["As", "1d", 0, 0, 0.5], ["As", "2g", 0, 0.5, 0.8724]], "relaxed_in": "r²SCAN", "before_relaxation": {"source": "a calculated one from the Alexandria database", "space_group": "P-4m2", "cell": {"a": 4.487, "c": 9.888}, "sites": [["La", "2g", 0, 0.5, 0.2482], ["Pt", "1a", 0, 0, 0], ["Pt", "2g", 0, 0.5, 0.6186], ["Cu", "1b", 0.5, 0.5, 0], ["As", "1c", 0.5, 0.5, 0.5], ["As", "1d", 0, 0, 0.5], ["As", "2g", 0, 0.5, 0.8727]]}}, "values": {"formation_energy_eV_per_atom": -0.977, "energy_above_hull_meV_per_atom": 85, "cohesive_energy_eV_per_atom": 5.0, "band_gap_eV": 0.0, "states_at_fermi_level_per_eV_per_atom": 0.26, "unenhanced_sommerfeld_coefficient_mJ_per_K2_per_mol_of_atoms": 0.6, "density_g_per_cm3": 10.41, "volume_Å3_per_atom": 19.55, "magnetic_order": "none", "formation_energy_with_spin_orbit_eV_per_atom": -0.962, "band_gap_with_spin_orbit_eV": 0.0, "states_at_fermi_level_with_spin_orbit_per_eV_per_atom": 0.26, "dimensions_of_bonding": 3, "is_polar": false, "nearest_neighbours_Å": {"Pt–As": 2.5, "Cu–As": 2.56, "La–Pt": 3.3}, "neighbours": {"La": "7 Pt (2 at 3.30, 4 at 3.42 and 1 at 3.61 Å), 2 Cu at 3.30 Å and 8 As (4 at 3.33 and 4 at 3.37 Å) [1 more As at 3.68 Å]", "Pt1": "4 As at 2.56 Å, 4 Cu at 3.16 Å and 4 La at 3.30 Å [PtAs₄ tetrahedron, angles 104 to 122°]", "Pt2": "5 As (1 at 2.50 and 4 at 2.51 Å) and 5 La (4 at 3.42 and 1 at 3.61 Å) [distorted PtAs₅ square pyramid]", "Cu": "4 As at 2.56 Å, 4 Pt at 3.16 Å and 4 La at 3.30 Å [CuAs₄ tetrahedron, angles 104 to 122°]", "As1 and As2": "4 Pt at 2.51 Å and 4 La at 3.33 Å", "As3": "3 Pt (1 at 2.50 and 2 at 2.56 Å), 2 Cu at 2.56 Å and 4 La at 3.37 Å"}, "shortest_distances_of_other_pairs_Å": {"Pt–Pt": 3.9}, "lowest_mixture_of_other_formulas": [{"formula": "LaPtAs", "space_group": "P6_3/mmc", "share_of_atoms": 0.6, "formation_energy_eV_per_atom": -1.473, "structure_is_by_analogy": true}, {"formula": "PtAs2", "space_group": "Pa-3", "share_of_atoms": 0.3, "formation_energy_eV_per_atom": -0.592, "structure_is_from": "the Materials Project"}, {"formula": "Cu", "share_of_atoms": 0.1}], "energy_above_that_mixture_meV_per_atom": 85}, "notes_on_the_results": {"notes": ["Through its 8 As, La shares faces with 4 La and 5 Pt, edges with 4 La, 2 Pt and 2 Cu, and corners with 4 La, 8 Pt and 4 Cu. Through its 4 As, Pt1 shares edges with 4 La and 4 Cu, and corners with 8 La and 8 Pt (Pt–As–Pt 119 to 122°). Through its 5 As, Pt2 shares faces with 5 La, edges with 4 Pt, and corners with 4 La, 6 Pt (Pt–As–Pt 119 to 126°) and 2 Cu. Through its 4 As, Cu shares edges with 4 La and 4 Pt, and corners with 8 La, 4 Pt and 4 Cu (Cu–As–Cu 122°).", "No lower state came from starting with parallel spins."]}, "run_times": {"relaxation_and_ground_state": ["The learned potential PET-MAD, first guess at the structure, which DFT may not use (10 atoms): 12 s on 4 vCPUs (Intel Xeon).", "Our DFT code, r²SCAN single point, 5 runs (10 atoms): from 7 s (192 k-points, light settings) to 38 s (486 k-points) on 4 vCPUs, summing to 1.9 min.", "Our DFT code, r²SCAN relaxation (10 atoms, 196 k-points, 5 steps): 18 s on 4 vCPUs (AMD EPYC).", "Our DFT code, r²SCAN relaxation (10 atoms, 486 k-points, 4 steps): 19 s on 16 vCPUs (Intel Xeon).", "Our DFT code, r²SCAN single point with band energies (10 atoms, 256 k-points, bands at 126 k-points): 33 s on 16 vCPUs (Intel Xeon).", "Our DFT code, r²SCAN single point with density of states (10 atoms, 147 k-points, 1,176-point k-mesh for the density of states): 13 s on 16 vCPUs (Intel Xeon).", "Our DFT code, r²SCAN+SOC single point with density of states (10 atoms, 147 k-points, 1,176-point k-mesh for the density of states): 93 s on 16 vCPUs (Intel Xeon).", "Together these used 52 vCPU-minutes."]}}